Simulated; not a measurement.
{"formula": "K2VO2F3", "space_group": "Pnma", "property": "spin–orbit splittings at the band edges", "method": {"name": "r²SCAN with spin–orbit coupling", "program": "dft", "known_error": "In our tests on 11 semiconductors with no atom heavier than tellurium, r²SCAN's split-off energies were typically 5% under the measured ones (in Carrier and Wei, arXiv:cond-mat/0403409), while its gaps are usually too narrow, and its spin splittings have had only one test against measurement (Sakano et al., arXiv:1205.3005)."}, "notes": ["The bands, and so the gap, were made self-consistent with spin–orbit coupling, with no atom moved.", "The crystal has an inversion, which with time reversal keeps every level twofold, so no band's spins are split.", "The remaining notes are on the crystal's structure and ground state.", "In a chromate or an alkali metal's vanadate, the gap in r²SCAN can be too wide, as four were by 15 to 23% in our tests."], "values": {"r²SCAN_gap_without_the_coupling_eV": 3.41, "r²SCAN_gap_with_the_coupling_eV": 3.41, "valence_top_at": "Γ", "conduction_bottom_at": "Γ", "valence_spin_splitting_meV": 0, "valence_spin_splitting_coefficient_α_eV_Å": 0, "conduction_spin_splitting_meV": 0, "conduction_spin_splitting_coefficient_α_eV_Å": 0}, "structure": {"cell": {"a": 7.301, "b": 5.643, "c": 11.335}, "sites": [["K", "4c", 0.0273, 0.25, 0.2147], ["K", "4c", 0.3128, 0.25, 0.9113], ["V", "4c", 0.2973, 0.25, 0.5713], ["O", "8d", 0.1758, 0.0226, 0.6137], ["F", "4a", 0, 0, 0], ["F", "4c", 0.2273, 0.25, 0.4105], ["F", "4c", 0.4677, 0.25, 0.6934]], "relaxed_in": "r²SCAN", "starting_structure": "a calculated one from the Materials Project"}, "ground_state": {"method": "r²SCAN", "program": "dft", "energy_above_hull_meV_per_atom": 0, "magnetic_order": "none"}, "notes_on_the_results": {"notes": ["Without the coupling, neither edge is a threefold level that lies clear of the other bands, so no split-off energy is given."]}, "run_times": {"this_property": ["r²SCAN+SOC single point with band energies (32 atoms, 24 k-points, with a search for the band edges over many further k-points): 34 s on 16 vCPUs (AMD EPYC)."]}}